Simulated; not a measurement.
{"formula": "VMo2O6", "space_group": "P4_2/mnm", "property": "surface energy and work function", "of": {"face": "(0 0 1)", "terminations": ["VO2, with Mo at 1.29 Å beneath it as cut", "Mo, with 2 O at 0.15 Å beneath it as cut"]}, "method": {"name": "r²SCAN on a slab", "program": "dft", "known_error": "In our r²SCAN tests on four faces of Fe and Ni, work functions were 0.25 to 1.0 eV too low, and Fe's mean surface energy matched measurement; other magnets' are untested."}, "notes": ["The slab was started in the crystal's magnetic order, and no other was tried at the face.", "The surface stress is rough: in our test on one face of a metal, it went from 0.8 to 1.9 N/m with the mesh and the thickness.", "The moments are sizes, for each element's outermost atoms, however deep those lie. Each is within a sphere whose radius is about 0.4 of its atom's shortest bond, so a change in that bond at the face changes the value by that alone.", "The cut breaks 8.9 Mo–O (1.97 Å), 8.9 V–O (1.99 Å) and 4.5 Mo–Mo (2.58 Å) bonds per nm², for the two new faces together.", "The slab's two sides differ, so its energy and stress are their means, and any pair of numbers is in the order of the terminations.", "In r²SCAN+U (U = 1 eV on V and 2.7 eV on Mo) the crystal is a metal. Here it's relaxed and cut without the U, which our slabs keep only for closed shells, or for magnets with a clear gap. The slab's d or f electrons may still have settled in other orbitals than the crystal's, which isn't checked directly.", "The slab's atoms weren't shaken in DFT, so any distortion that orders the orbitals at the face may have been missed. In our tests with a U on six faces whose ions have a choice of orbitals, shaking lowered two surface energies, by 12 and 23%.", "The slab is bare and stoichiometric. A learned potential (PET-OMat) chose its cut and starting positions, from which r²SCAN relaxed it, with its middle held. A reconstruction may have been missed, and no other thickness was tried.", "The remaining notes are on the crystal's structure and ground state.", "Without a U, r²SCAN can turn an insulating oxide or halide with moments into a metal.", "r²SCAN can give a metal moments that are too large, or that the real one lacks, and can choose the wrong order."], "structure": {"cell": {"a": 4.738, "c": 8.512}, "sites": [["V", "2a", 0, 0, 0], ["Mo", "4e", 0, 0, 0.3487], ["O", "4f", 0.278, 0.278, 0], ["O", "8j", 0.2943, 0.2943, 0.3306]], "relaxed_in": "r²SCAN", "starting_structure": "a calculated one from the Alexandria database", "slab": {"atoms": 36, "thickness_A": 17.0, "surface_cell": {"a": 4.74, "b": 4.74, "gamma": 90.0}}}, "values": {"mean_surface_energy_J_per_m2": 1.6, "work_function_eV": [3.91, 4.78], "mean_tensile_surface_stress_averaged_over_directions_N_per_m": -0.7, "outer_atoms_move_out_from_slab_middle_A": [{"V": -0.18, "O": -0.04}, {"Mo": -0.49}], "moment_within_spheres_of_topmost_atoms_μB": [{"V": 1.26}, {"V": 0.81}], "their_moment_within_spheres_in_the_crystal_μB": [{"V": 1.14}, {"V": 1.14}]}, "ground_state": {"method": "r²SCAN", "program": "dft", "energy_above_hull_meV_per_atom": 29, "magnetic_order": "antiferromagnetic"}, "notes_on_the_results": {"notes": ["Another cut of this face gives 1.59 J/m²."]}, "run_times": {"this_property": ["The learned potential PET-OMat, first guess at the structure, which DFT may not use (18 atoms): 8 s on 4 vCPUs (Intel Xeon).", "The learned potential PET-OMat, screening and relaxations of candidate slabs, 4 runs: from 81 s (at most 96 atoms, 1 face) to 4.8 min (at most 96 atoms, 8 faces) on 16 vCPUs (AMD EPYC), summing to 13 min.", "r²SCAN relaxation in a fixed cell, 4 runs (spin-polarised, cell with vacuum): from 2.1 min (36 atoms, 64 k-points, 9 steps) to 13 min (54 atoms, 40 k-points, 24 steps) on 16 vCPUs (AMD EPYC), summing to 23 min.", "r²SCAN single point, 8 runs (spin-polarised): from 40 s (18 atoms, 1,152 k-points) to 3.8 min (54 atoms, 84 k-points, cell with vacuum) on 16 vCPUs (AMD EPYC), summing to 16 min.", "Together these used 14 vCPU-hours.", "These runs were for 4 cuts of its faces together."]}}